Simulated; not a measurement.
{"formula": "C12H28Br12Cu6N4Pb", "space_group": "R-3", "property": "effective masses", "method": {"name": "r²SCAN+rVV10 without spin–orbit coupling or phonons, as the bare bands' conductivity masses, averaged over each edge's carriers at 300 K", "program": "The DFT code and BoltzTraP2 26.3.1"}, "notes": ["A carrier's mass is the harmonic mean over directions.", "The distance to the next band is the least at one k-point, among the states within 0.1 eV of the edge.", "A density-of-states mass gives the effective density of states at 300 K, and can lie under the conductivity mass where a band isn't parabolic.", "Spin–orbit coupling on its heavy atoms can change the masses markedly.", "Values are capped at 50 mₑ. A heavier mass is only rough, and the interpolation's noise can make it far too light.", "Coordinates of k are in the reciprocal axes of the conventional cell.", "The remaining notes are on the crystal's structure and ground state.", "r²SCAN binds monovalent Cu in halides too weakly against divalent Cu and the metal, by 0.3 to 0.5 eV for each Cu atom in our tests against measurement. So it makes the real CuCl, CuBr and CuI unstable, and halides with less Cu too stable.", "r²SCAN+rVV10 puts Cu's and Ag's filled d levels too high, so such a compound's gap is typically 0.6 to 1.1 eV too narrow, and can close.", "With spin–orbit coupling a gap in r²SCAN+rVV10 is usually too narrow, so it needn't be nearer the real one than the gap without."], "caution": "Some of these results are doubtful; see the notes after them.", "structure": {"cell": {"a": 11.168, "c": 22.587}, "sites": [["N", "6c", 0, 0, 0.1974], ["N", "6c", 0, 0, 0.3073], ["H", "6c", 0, 0, 0.1517], ["H", "6c", 0, 0, 0.3529], ["H", "18f", 0.0053, 0.1903, 0.1989], ["H", "18f", -0.0195, 0.8032, 0.6977], ["H", "18f", 0.0576, 0.2106, 0.694], ["H", "18f", 0.0423, 0.2049, 0.7982], ["Pb", "3a", 0, 0, 0], ["Cu", "18f", 0.074, 0.226, 0.5311], ["C", "18f", 0.0575, 0.9118, 0.7816], ["C", "18f", 0.0517, 0.9066, 0.7139], ["Br", "18f", 0.0287, 0.8053, 0.0834], ["Br", "18f", 0.0763, 0.2353, 0.4231]], "relaxed_in": "r²SCAN+rVV10", "starting_structure": "a measured one from the Crystallography Open Database"}, "values": {"electron_mass_mₑ": 1.2, "electron_masses_by_direction_mₑ": {"in the ab plane": 1.5, "along c": 0.88}, "electron_density_of_states_mass_mₑ": 1.1, "effective_density_of_conduction_states_at_300_K_per_cm3": 3e+19, "conduction_bottom_at": "Γ", "distance_to_the_next_conduction_band_eV": 0.48, "hole_mass_mₑ": "over 50", "hole_masses_by_direction_mₑ": {"in the ab plane": "over 50", "along c": "over 50"}, "hole_density_of_states_mass_mₑ": 19, "effective_density_of_valence_states_at_300_K_per_cm3": 2.1e+21, "valence_top_at": "zone-boundary point k = (0, 0, 1.5)", "distance_to_the_next_valence_band_eV": 0.08}, "ground_state": {"method": "r²SCAN+rVV10", "program": "dft", "energy_above_hull_meV_per_atom": 115, "magnetic_order": "none"}, "notes_on_the_results": {"notes": ["The valence band comes within 0.02 eV of its top at Γ too.", "Holes, whose edge lies at the zone-boundary point k = (0, 0, 1.5): 300 mₑ in the ab plane and 390 along c, with a harmonic mean of 320. Their band comes within 0.02 eV of that edge at Γ, where the gap counts as direct. Their density-of-states mass, with all bands and valleys, is 19.4 mₑ. At the edge's own wavevector, the next band lies 0.21 eV lower. Among the states within 0.1 eV of the edge, that vertical distance falls to about 0.08 eV.", "HSE06 puts the valence top at zone-boundary point k = (0, 0.5, 1), so the holes' masses may differ from these.", "With spin–orbit coupling the conduction bottom is at a point near k = (0, 0, 0.88), so the electrons' masses may differ from these.", "The remaining notes are on the crystal's structure and ground state.", "Its volume ends 5% smaller than in the measured structure from which it began.", "The ground state's band edges weren't searched for again with spin–orbit coupling, so its gap with that may be too wide."], "on_the_method": {"known_error": "We have no test on bands as narrow as its holes', whose masses depend strongly on the functional, and whose real carriers often hop as small polarons."}}, "run_times": {"this_property": ["r²SCAN+rVV10 single point with band energies, 5 runs (63 atoms, 16 k-points): from 16 s (bands at 15 k-points) to 3.0 min (bands at 320 k-points) on 16 vCPUs (AMD EPYC), summing to 6.5 min.", "BoltzTraP2, band interpolation and Boltzmann transport (63 atoms, 12 bands, 168 irreducible k-points): 7 s on 4 vCPUs (Intel Xeon).", "Together these used 1.8 vCPU-hours."]}}